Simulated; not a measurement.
{"formula": "Pb4AlSb3O13", "space_group": "R3m", "property": "relaxed structure and formation energy", "method": {"name": "r²SCAN", "program": "dft", "known_error": "On oxides and halides in our tests, it missed measured formation enthalpies by 0.07 eV per atom and volumes by 1% on average. Its competing phases and elements may have used any of our builds. Put on one zero, their energies agreed within 0.13 meV per atom in nine of ten, but about one magnetic run in fifty ended in another state."}, "notes": ["A learned potential took the relaxation's first steps, and DFT finished it. No distortion of lower symmetry was looked for, except any that an order of spins or orbitals brings, so the crystal may be unstable against one.", "The values with spin–orbit coupling rest on a further run, with no atom moved. All the others leave it out. In our tests on four compounds of Pb, formation energies lay 0.12 eV per atom below measured enthalpies on average without the coupling, and 0.03 below with it.", "The hull is built from a list of measured and predicted phases of these elements, in the same method. Most of those were relaxed by a learned potential and then loosely by DFT, which in a few left the potential's cell as it was.", "Without spin–orbit coupling, which lowers free atoms of Tl, Pb, Bi and Po, the cohesive energy is too high.", "A label such as Pb1 counts that element's sites, in the structure's order.", "The formation energy is relative to fcc Pb, fcc Al, rhombohedral Sb and O₂ molecules.", "Our list of phases has no other structure of this formula, so none was compared.", "The relaxed crystal is itself among the listed phases, one from the Materials Project.", "The gap in r²SCAN is typically 20 to 30% too narrow, by our tests.", "With spin–orbit coupling a gap in r²SCAN is usually too narrow, so it needn't be nearer the real one than the gap without."], "structure": {"cell": {"a": 7.414, "c": 17.836}, "sites": [["Pb", "3a", 0, 0, 0], ["Pb", "9b", 0.1634, 0.8366, 0.8366], ["Al", "3a", 0, 0, 0.5015], ["Sb", "9b", 0.1662, 0.8338, 0.3359], ["O", "3a", 0, 0, 0.1271], ["O", "9b", 0.1265, 0.8735, 0.4416], ["O", "9b", 0.1323, 0.8677, 0.694], ["O", "9b", 0.203, 0.797, 0.9786], ["O", "9b", 0.2048, 0.7952, 0.2293]], "relaxed_in": "r²SCAN", "before_relaxation": {"source": "a calculated one from the Materials Project", "space_group": "R3m", "cell": {"a": 7.508, "c": 18.032}, "sites": [["Pb", "3a", 0, 0, 0], ["Pb", "9b", 0.1637, 0.8363, 0.8364], ["Al", "3a", 0, 0, 0.5015], ["Sb", "9b", 0.1663, 0.8337, 0.3359], ["O", "3a", 0, 0, 0.1272], ["O", "9b", 0.1272, 0.8728, 0.4421], ["O", "9b", 0.1329, 0.8671, 0.6939], ["O", "9b", 0.2021, 0.7979, 0.9782], ["O", "9b", 0.2045, 0.7955, 0.2286]]}}, "values": {"formation_energy_eV_per_atom": -1.716, "energy_above_hull_meV_per_atom": 0, "cohesive_energy_eV_per_atom": 4.55, "band_gap_eV": 1.59, "gap_is_direct": false, "least_direct_gap_eV": 2.21, "density_g_per_cm3": 8.38, "volume_Å3_per_atom": 13.48, "magnetic_order": "none", "formation_energy_with_spin_orbit_eV_per_atom": -1.651, "band_gap_with_spin_orbit_eV": 1.47, "least_direct_gap_with_spin_orbit_eV": 2.11, "dimensions_of_bonding": 3, "is_polar": true, "nearest_neighbours_Å": {"Al–O": 1.94, "Sb–O": 1.95, "Pb–O": 2.27}, "neighbours": {"Pb1": "7 O (1 at 2.27 and 6 at 2.63 Å)", "Pb2": "7 O at 2.31 to 2.66 Å", "Al": "6 O (3 at 1.94 and 3 at 1.98 Å) [AlO₆ octahedron]", "Sb": "6 O at 1.95 to 2.01 Å [SbO₆ octahedron, angles 86 to 94°]", "O1": "4 Pb (1 at 2.27 and 3 at 2.31 Å)", "O2 and O5": "1 Al at 1.94 to 1.98 Å, 1 Sb at 1.95 to 1.96 Å (Al–O–Sb 138°) and 2 Pb at 2.66 Å", "O3 and O4": "2 Sb at 1.99 to 2.01 Å (135 to 136° apart) and 2 Pb at 2.57 to 2.63 Å"}, "shortest_distances_of_other_pairs_Å": {"Pb–Pb": 3.59, "Al–Sb": 3.64, "Pb–Sb": 3.66, "Sb–Sb": 3.7, "Pb–Al": 3.71}, "lowest_mixture_of_other_formulas": [{"formula": "Pb14Sb10O39", "space_group": "Amm2", "share_of_atoms": 0.833, "formation_energy_eV_per_atom": -1.483, "structure_is_by_analogy": true}, {"formula": "PbAl4Sb2O12", "space_group": "I4/m", "share_of_atoms": 0.101, "formation_energy_eV_per_atom": -2.486, "structure_is_by_analogy": true}, {"formula": "Al2O3", "space_group": "R-3c", "share_of_atoms": 0.066, "formation_energy_eV_per_atom": -3.308, "structure_is_from": "the Materials Project"}], "energy_above_that_mixture_meV_per_atom": -11}, "measured": ["Measured on Pb2Al0.5Sb1.5O6.5 (alloy, cubic, Fd-3m): density 8.45 g/cm³ (powder, calculated from X-ray cell)."], "notes_on_the_results": {"notes": ["Through its 7 O, Pb1 shares edges with 3 Pb and 6 Sb, and corners with 3 Pb. Through its 7 O, Pb2 shares edges with 3 Pb, 2 Al and 4 Sb, and corners with 3 Pb. Through its 6 O, Al shares edges with 6 Pb, and corners with 6 Sb. Through its 6 O, Sb shares edges with 6 Pb, and corners with 2 Al and 4 Sb (Sb–O–Sb 135 to 136°).", "No moments survive from a start with parallel spins.", "The band gap is indirect, from the zone-boundary point k = (0, 0.5, 1) to Γ. The least direct gap lies at Γ. Here k is in the reciprocal axes of the conventional cell."]}, "run_times": {"relaxation_and_ground_state": ["The learned potential PET-MAD, first guess at the structure, which DFT may not use (21 atoms): 11 s on 4 vCPUs (AMD EPYC).", "r²SCAN single point, 2 runs (21 atoms, 3×3×3 k-mesh): 9 s and 20 s (spin-polarised) on 4 vCPUs (Intel Xeon).", "r²SCAN relaxation (21 atoms, 3×3×3 k-mesh, 6 steps): 35 s on 4 vCPUs (Intel Xeon).", "r²SCAN relaxation (21 atoms, 5×5×5 k-mesh, 2 steps): 5 s on 16 vCPUs (AMD EPYC).", "r²SCAN single point with band energies (21 atoms, 50 k-points, bands at 33 k-points): 5 s on 16 vCPUs (AMD EPYC).", "r²SCAN single point with band energies (21 atoms, 50 k-points, bands at 14 k-points): 21 s on 4 vCPUs (Intel Xeon).", "r²SCAN+SOC single point with band energies, 2 runs (21 atoms, 3×3×3 k-mesh): 19 s (bands at 9 k-points) and 27 s (with a search for the band edges over many further k-points) on 16 vCPUs (Intel Xeon).", "Together these used 21 vCPU-minutes."]}}